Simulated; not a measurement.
{"material": "amorphous SiO₂/largely crystalline HfO₂ with an oxide layer of 75% Nb and 25% La", "family": "dipole layers between amorphous silica and largely crystalline hafnia", "design": {"dopant": "Nb", "codopant": "La", "share": 25}, "added_cations_1e14_per_cm2": {"La": 1.81, "Nb": 5.44}, "method": "Learned potentials made this structure. NEP89 quenched the two films, and PET-MAD relaxed them, and then, with every mass set to 25 u, melted the middle of the stack at 5000 K, held it at 3200 K for 4.5 ps, cooled it to 1400 K in 9 ps and then to 100 K, and relaxed it. r²SCAN at 500 eV (PAW, Γ point, dipole correction) then relaxed it for up to 12 steps, towards 0.12 eV/Å. Atoms tagged 0 stayed where the potentials put them, and those tagged 2 moved as one body. The undoped stacks' and crystalline oxides' values were calculated beforehand in the DFT code, with the same PAW files. A threshold shift is the vacuum step of a blank, which is the same stack with a layer of HfO₂, less this stack's.", "check_against_measurements": "This method missed its check: for six elements, differences between mean shifts were 0.32 V off, where 0.25 was allowed and predicting no change gives 0.44. That supports a large change's direction, and not its size. The other quantities are unchecked. No measured shift was compared for Nb.", "limits": "There is no silicon channel, gate metal or fixed charge, and the layer was put at the interface by hand. The potentials have no explicit long-range electrostatics. PET-MAD's energies favour large dipoles more than r²SCAN's do, so it probably exaggerates differences between layers. The slab's free faces can set its gap. The melt's height is fixed by an assumed volume for each oxide, which the added thickness mostly repeats.", "note": "This is one small glass. Its step scatters from glass to glass by 0.6 to 1.2 V, depending on the layer, so only the mean of many is a prediction. A state's shares are as the DFT code divides it among the atoms, and another division would give other shares.", "zero_of_the_shifts": "The blank only adds HfO₂ to HfO₂, which should shift nothing, yet its vacuum step lies 0.26 ± 0.05 V from that of the stack with no layer, for an unknown cause. So the zero of these shifts is unsure by about that much, and those from the blank were mostly more negative than the measured ones. This layer's mean shift is negative from the blank and positive from the stack with no layer, so the calculation doesn't show which way it moves a threshold.", "threshold_shift_of_all_cells_V": {"mean": -0.256, "standard_error": 0.071, "cells": 127, "mean_from_the_stack_with_no_layer": 0.009}, "r2SCAN": {"vacuum_step_hafnia_less_silica_eV": -1.117, "slab_gap_eV": 3.429, "highest_filled_state_shares": {"O": 0.95, "Si": 0.0, "Hf": 0.04, "La": 0.01, "Nb": 0.0}, "lowest_empty_state_shares": {"O": 0.32, "Si": 0.01, "Hf": 0.03, "La": 0.02, "Nb": 0.63}, "threshold_shift_V": 0.149, "largest_force_left_eV_per_angstrom": 0.086, "dopants": {"La": {"effective_coordination_number": 5.87, "oxygen_bond_angstrom": 2.481, "share_of_its_oxygens_on_Si": 0.15, "share_of_its_oxygens_on_Hf": 0.62}, "Nb": {"effective_coordination_number": 4.45, "oxygen_bond_angstrom": 1.9, "share_of_its_oxygens_on_Si": 0.25, "share_of_its_oxygens_on_Hf": 0.42}}, "Si_O_Si_bridges": 43, "oxygens_on_one_Si": 10, "O_O_bonds": 0}, "structure_from_the_learned_potentials": {"cell_angstrom": [10.5, 10.5, 30.0], "elements": "O O O Si O O Si O O Si Si Si O O Si Si O Si O Si O Si Si Si O O Si O Si O O O Si Si O O Si O O Si O O Si O O O O O O O O O O Si O Si Si O O Si O O O O O O O O Si O O O O Hf Hf O O O O O O O O Hf Hf O O Hf O O O Hf O O O O Hf Hf O O O O Hf O Hf O O O Hf O Hf Hf O O O O O Hf Hf Hf O O O Hf Hf O O Hf O Hf O O O Hf O Hf O O O O Hf O Hf O O O O La O O Nb O Nb O O O La O Nb O Nb Nb O O O Nb O O O O", "tags": "01101111001111000100001000001101110101111011110100001100111001111000101021211221222121121211111111222211122221221211122112212211122222112112221111111111111111111111111111", "positions_angstrom": [[9.99, 1.163, 5.45], [6.81, 1.21, 11.047], [3.27, 1.307, 13.911], [6.334, 0.602, 7.24], [10.154, 8.205, 9.425], [5.456, 7.028, 15.307], [10.302, 3.784, 16.166], [0.744, 0.9, 10.021], [8.33, 4.993, 7.943], [7.31, 4.896, 9.207], [10.325, 2.062, 9.414], [5.822, 7.682, 9.793], [8.821, 10.03, 10.728], [0.092, 3.398, 10.256], [10.016, 8.405, 7.831], [2.273, 7.023, 7.06], [2.165, 5.665, 6.162], [8.942, 4.287, 13.319], [5.89, 4.426, 8.526], [10.462, 2.546, 6.24], [2.137, 4.033, 8.232], [7.879, 7.685, 6.017], [3.617, 4.099, 11.733], [8.198, 4.75, 6.326], [9.816, 9.944, 7.33], [5.176, 10.099, 6.688], [4.969, 8.501, 6.91], [7.59, 0.715, 6.222], [7.868, 2.498, 11.055], [7.956, 5.569, 13.164], [8.616, 7.689, 7.455], [5.136, 9.864, 12.346], [0.779, 4.295, 11.379], [9.802, 8.746, 10.912], [2.608, 6.528, 8.585], [10.31, 4.706, 12.568], [9.007, 10.452, 6.005], [4.728, 7.475, 10.981], [2.09, 3.561, 11.991], [7.336, 10.365, 10.178], [0.698, 1.107, 12.798], [3.49, 7.952, 6.466], [8.047, 7.209, 13.048], [9.09, 7.635, 11.868], [8.762, 1.88, 9.822], [3.706, 4.774, 10.267], [8.546, 9.016, 5.253], [4.576, 2.817, 11.659], [6.987, 0.029, 8.605], [0.841, 7.789, 7.11], [8.214, 6.169, 5.483], [1.482, 3.083, 5.879], [6.875, 6.435, 9.661], [5.072, 8.245, 12.378], [6.249, 7.796, 6.172], [5.566, 3.624, 7.128], [2.425, 5.184, 9.381], [8.467, 7.853, 14.475], [2.858, 0.454, 11.434], [2.477, 4.132, 6.647], [10.492, 2.224, 7.822], [10.126, 5.348, 20.356], [6.642, 8.933, 10.415], [0.676, 9.299, 11.57], [3.887, 5.147, 12.934], [5.664, 2.043, 7.44], [4.088, 3.887, 6.499], [4.992, 8.235, 8.499], [1.243, 0.331, 11.475], [6.736, 4.058, 6.079], [1.267, 5.54, 10.473], [9.41, 3.754, 5.896], [3.605, 0.308, 22.733], [6.615, 9.094, 19.328], [2.193, 5.564, 23.218], [5.933, 1.75, 17.226], [2.556, 2.007, 21.113], [8.814, 2.066, 24.697], [8.816, 9.062, 24.698], [8.514, 9.237, 16.665], [1.078, 0.315, 22.932], [6.329, 3.816, 22.933], [0.756, 9.066, 24.744], [6.422, 5.78, 19.602], [10.11, 0.314, 24.325], [7.672, 6.378, 16.498], [0.103, 0.138, 18.472], [2.194, 9.064, 23.218], [4.749, 5.333, 20.599], [8.815, 5.566, 24.7], [7.97, 0.433, 18.877], [8.92, 3.716, 20.669], [1.681, 8.641, 16.745], [2.306, 3.968, 18.835], [5.336, 7.702, 19.96], [2.591, 6.888, 18.867], [3.501, 7.179, 20.558], [3.342, 3.834, 20.588], [8.857, 7.309, 22.74], [3.564, 9.062, 24.691], [8.858, 0.31, 22.742], [0.755, 2.066, 24.746], [9.299, 0.277, 20.612], [10.293, 9.095, 20.759], [1.064, 5.659, 18.93], [6.33, 0.317, 22.932], [3.604, 3.812, 22.734], [1.076, 3.814, 22.93], [4.857, 7.314, 24.319], [7.68, 5.562, 21.153], [7.445, 9.066, 23.225], [2.192, 2.066, 23.217], [5.52, 5.105, 17.878], [6.003, 2.065, 24.746], [2.222, 5.552, 21.07], [6.019, 8.717, 17.451], [7.524, 2.022, 21.082], [4.857, 0.314, 24.318], [10.11, 3.814, 24.324], [1.407, 1.434, 14.638], [2.974, 0.014, 18.767], [1.079, 7.314, 22.932], [6.33, 7.316, 22.934], [9.208, 0.675, 17.08], [4.857, 3.814, 24.319], [6.004, 5.564, 24.747], [5.506, 0.202, 20.009], [6.485, 1.987, 19.271], [0.234, 5.106, 17.044], [7.444, 2.066, 23.224], [3.562, 2.063, 24.688], [3.564, 5.566, 24.689], [0.757, 5.564, 24.744], [10.109, 7.314, 24.324], [10.071, 2.13, 20.52], [9.29, 7.394, 20.477], [3.606, 7.31, 22.733], [7.434, 3.834, 19.225], [2.797, 9.053, 21.072], [8.854, 3.813, 22.742], [7.444, 5.565, 23.226], [6.004, 9.067, 24.746], [3.585, 0.338, 20.595], [10.346, 7.27, 18.676], [6.264, 10.109, 15.182], [6.53, 7.719, 12.856], [3.893, 7.883, 13.416], [10.191, 7.408, 16.261], [7.767, 9.162, 21.031], [9.672, 2.671, 17.153], [4.377, 1.082, 12.472], [7.739, 7.329, 19.178], [6.885, 8.538, 15.834], [7.533, 3.987, 10.492], [1.815, 6.519, 14.816], [2.607, 1.136, 16.398], [3.658, 3.113, 17.163], [1.153, 3.226, 15.413], [3.519, 6.285, 14.427], [6.517, 3.69, 15.453], [1.687, 10.284, 17.442], [6.156, 5.402, 16.16], [0.285, 0.272, 15.839], [9.294, 4.144, 14.903], [4.63, 2.686, 19.501], [6.542, 1.689, 15.349], [8.388, 2.914, 12.561], [5.828, 1.726, 13.67], [8.297, 1.353, 15.326], [4.068, 4.939, 15.712]]}, "structure_after_r2SCAN": {"cell_angstrom": [10.5, 10.5, 30.0], "elements": "O O O Si O O Si O O Si Si Si O O Si Si O Si O Si O Si Si Si O O Si O Si O O O Si Si O O Si O O Si O O Si O O O O O O O O O O Si O Si Si O O Si O O O O O O O O Si O O O O Hf Hf O O O O O O O O Hf Hf O O Hf O O O Hf O O O O Hf Hf O O O O Hf O Hf O O O Hf O Hf Hf O O O O O Hf Hf Hf O O O Hf Hf O O Hf O Hf O O O Hf O Hf O O O O Hf O Hf O O O O La O O Nb O Nb O O O La O Nb O Nb Nb O O O Nb O O O O", "tags": "01101111001111000100001000001101110101111011110100001100111001111000101021211221222121121211111111222211122221221211122112212211122222112112221111111111111111111111111111", "positions_angstrom": [[9.99, 1.163, 5.45], [6.846, 1.125, 11.031], [3.376, 1.148, 13.86], [6.334, 0.602, 7.24], [10.174, 8.13, 9.401], [5.648, 6.545, 15.261], [10.38, 3.303, 16.143], [0.783, 0.822, 10.002], [8.33, 4.993, 7.943], [7.31, 4.896, 9.207], [10.358, 1.995, 9.407], [5.81, 7.654, 9.793], [8.84, 9.913, 10.719], [0.103, 3.327, 10.26], [10.016, 8.405, 7.831], [2.273, 7.023, 7.06], [2.165, 5.665, 6.162], [9.07, 4.057, 13.309], [5.89, 4.426, 8.526], [10.462, 2.546, 6.24], [2.137, 4.033, 8.232], [7.879, 7.685, 6.017], [3.719, 3.894, 11.631], [8.198, 4.75, 6.326], [9.816, 9.944, 7.33], [5.176, 10.099, 6.688], [4.969, 8.501, 6.91], [7.59, 0.715, 6.222], [7.9, 2.418, 11.002], [8.06, 5.315, 13.123], [8.616, 7.689, 7.455], [5.128, 9.608, 12.438], [0.869, 4.178, 11.369], [9.817, 8.626, 10.895], [2.608, 6.528, 8.585], [10.448, 4.535, 12.617], [9.007, 10.452, 6.005], [4.74, 7.362, 10.98], [2.185, 3.392, 11.88], [7.367, 10.297, 10.16], [0.797, 0.904, 12.783], [3.49, 7.952, 6.466], [8.124, 6.954, 12.988], [9.119, 7.461, 11.798], [8.794, 1.778, 9.786], [3.765, 4.683, 10.216], [8.546, 9.016, 5.253], [4.654, 2.594, 11.552], [6.987, 0.029, 8.605], [0.841, 7.789, 7.11], [8.214, 6.169, 5.483], [1.482, 3.083, 5.879], [6.887, 6.423, 9.664], [5.107, 7.993, 12.442], [6.249, 7.796, 6.172], [5.566, 3.624, 7.128], [2.468, 5.166, 9.381], [8.595, 7.516, 14.426], [2.929, 0.258, 11.375], [2.477, 4.132, 6.647], [10.492, 2.224, 7.822], [10.305, 4.698, 20.334], [6.621, 8.902, 10.414], [0.709, 9.162, 11.525], [4.085, 4.855, 12.873], [5.664, 2.043, 7.44], [4.088, 3.887, 6.499], [4.992, 8.235, 8.499], [1.31, 0.182, 11.422], [6.736, 4.058, 6.079], [1.334, 5.465, 10.511], [9.41, 3.754, 5.896], [3.82, -0.377, 22.701], [6.803, 8.441, 19.294], [2.407, 4.879, 23.186], [6.165, 1.22, 17.165], [2.765, 1.335, 21.084], [9.028, 1.381, 24.666], [9.03, 8.377, 24.667], [8.658, 8.713, 16.654], [1.292, -0.37, 22.901], [6.543, 3.131, 22.901], [0.97, 8.38, 24.713], [6.612, 5.122, 19.579], [10.324, -0.371, 24.293], [7.848, 5.902, 16.42], [0.264, -0.398, 18.41], [2.408, 8.379, 23.186], [4.931, 4.667, 20.555], [9.029, 4.881, 24.668], [8.137, -0.195, 18.845], [9.11, 3.063, 20.638], [1.826, 8.097, 16.721], [2.505, 3.352, 18.773], [5.526, 7.042, 19.902], [2.789, 6.254, 18.836], [3.707, 6.506, 20.522], [3.52, 3.162, 20.54], [9.071, 6.624, 22.709], [3.778, 8.377, 24.659], [9.072, -0.375, 22.71], [0.969, 1.38, 24.714], [9.467, -0.35, 20.575], [10.464, 8.47, 20.724], [1.25, 5.042, 18.928], [6.544, -0.368, 22.901], [3.818, 3.127, 22.703], [1.29, 3.129, 22.898], [5.071, 6.629, 24.288], [7.867, 4.9, 21.126], [7.66, 8.38, 23.194], [2.406, 1.38, 23.186], [5.748, 4.511, 17.817], [6.217, 1.38, 24.714], [2.407, 4.884, 21.03], [6.172, 8.19, 17.414], [7.727, 1.349, 21.048], [5.071, -0.372, 24.286], [10.324, 3.129, 24.292], [1.527, 0.984, 14.633], [3.132, -0.577, 18.729], [1.293, 6.629, 22.9], [6.544, 6.631, 22.903], [9.362, 0.127, 17.026], [5.071, 3.129, 24.287], [6.218, 4.879, 24.715], [5.686, -0.452, 19.976], [6.664, 1.342, 19.226], [0.355, 4.568, 17.06], [7.658, 1.381, 23.193], [3.776, 1.378, 24.656], [3.778, 4.881, 24.658], [0.971, 4.878, 24.713], [10.323, 6.629, 24.292], [10.267, 1.486, 20.489], [9.463, 6.764, 20.456], [3.82, 6.625, 22.701], [7.613, 3.179, 19.212], [2.996, 8.373, 21.039], [9.068, 3.128, 22.71], [7.659, 4.88, 23.195], [6.218, 8.382, 24.714], [3.769, -0.342, 20.556], [10.545, 6.663, 18.688], [6.391, 9.645, 15.152], [6.6, 7.462, 12.824], [3.988, 7.547, 13.51], [10.319, 6.86, 16.277], [7.954, 8.483, 21.0], [9.728, 2.161, 17.08], [4.46, 0.87, 12.422], [7.923, 6.671, 19.131], [7.016, 8.051, 15.778], [7.563, 3.914, 10.447], [1.984, 5.993, 14.833], [2.78, 0.61, 16.34], [3.879, 2.583, 17.098], [1.224, 2.739, 15.399], [3.697, 5.869, 14.438], [6.75, 3.19, 15.418], [1.854, 9.748, 17.391], [6.348, 4.884, 16.099], [0.439, -0.251, 15.804], [9.421, 3.822, 14.886], [4.817, 2.057, 19.442], [6.738, 1.174, 15.274], [8.488, 2.746, 12.496], [5.959, 1.368, 13.629], [8.486, 0.81, 15.223], [4.284, 4.454, 15.657]]}, "run_times": ["melt and quench of 2 cells with the learned potential PET-MAD, 64 runs (170 atoms): 2,543 to 5,488 s each on 4 vCPUs (AMD EPYC, Intel Xeon).", "r²SCAN relaxation, 128 runs (170 atoms): 110 to 845 s each on 16 vCPUs (AMD EPYC, Intel Xeon).", "HSE06 single point, 4 runs (170 atoms): 463 to 545 s each on 16 vCPUs (AMD EPYC)."]}